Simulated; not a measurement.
{"step": "RhH(PF3)4* + H* → Rh(PF3)4* + H2*", "covered_by": "H*, 12 in the cell, or 7.6 a nm²", "face": "Rh(111)", "about": "Part of a network of reactions for the thermal atomic layer deposition of Rh on itself. The slab was cut from the crystal at rev-vdW-DF2's lattice (a = 3.811 Å), and is 6.6 Å thick, with its lowest 50% of atoms held. In rev-vdW-DF2's tests of this slab with Cl, CO and an adatom, a finer k-mesh than the energies' moved an energy of adsorption by up to 0.01 eV (0.6%), a wider cell (where the site was the same) by 0.04 eV (2.1%), and more held layers by 0.06 eV (3.0%), where the percentages are of those energies' mean size. The clean slab has no moment in rev-vdW-DF2, but r²SCAN+rVV10 has a magnetic state that is 3 meV an atom lower, which isn't used.", "method": "Plane-wave PAW DFT in our DFT code. rev-vdW-DF2 made the structures and vibrations, from starts that learned potentials proposed, and r²SCAN+rVV10, optB88-vdW and RPBE are single points on those structures. optB88-vdW is close kin to rev-vdW-DF2, so their agreement shows little. RPBE has no dispersion, so it binds large fragments too weakly, to the slab and to each other. A star marks what is adsorbed. Energies are electronic, with no zero-point energy unless they say so. PET-MAD ran with D3 dispersion. The slab is Rh100, with its lowest 50 atoms held, in a cell of 1.57 nm² by 27.5 Å, with a dipole correction. Its k-mesh is 2×2 shifted for structures and 3×3 for energies, which are extrapolated from a Gaussian smearing of 0.2 eV. Each energy had a search for lower electronic states. rev-vdW-DF2's also tested for a magnet, and the other methods have spin only where it found one. In a bond or a structure the slab's atoms are marked (s) and the layer's (l), and z is from the slab's highest atom under the layer alone. Atoms count as bonded within 1.22 times the sum of their covalent radii plus 0.1 Å, and hollows of different stacking aren't told apart. Wavenumbers are with the slab held still, so by the reduced mass the stretch of a bond to one of its atoms is too low, by up to about half where that atom is much the lighter. The layer is held still too, so the stretch of a heavy atom's bond to one of its light atoms can be several times too low. The layer's copies are spectators, and whatever the equation names is added to them. Every structure has that same count, which stay whole on the slab but are arranged anew, and its energy is taken against the layer alone, as its own search arranged it, which needn't be the lowest way. What is added can squeeze the spectators into the rest of a small cell, which can cost more than on a wide face at this coverage. Only a metal atom that is added, bare or in a complex, may bond to spectators, and not if one of its ligands is their like. Any other bond to one counts as another species, and so as another step. Whether such a layer would form, or last at a process's temperature, isn't tested here. Each reactant and product is at its lowest found, in a cell of its own with the whole layer. But RhH(PF3)4* was sought by landing the free molecule, so a lower form may lie behind a barrier. A path may pass through such a form, and the values still count from the given one.", "the_layer_alone_in_rev-vdW-DF2": {"copies_by_their_bonds": {"H to 3 Rh": 12}}, "search": "The learned potential PET-MAD began 36 scans and 80 guesses with the bonds half made, and refined the lowest.", "known_errors": ["Against 15 barriers of small molecules on Ru, Rh, Ir and NiAl, derived from measurements (three are those of functionals that match molecular beams, one of them RPBE), the mean absolute error was 0.41 eV (46% of the mean size) in rev-vdW-DF2, 0.50 (55%) in r²SCAN+rVV10, 0.35 (39%) in optB88-vdW and 0.16 (18%) in RPBE. On average rev-vdW-DF2 put the 7 from the gas 0.56 eV (77%) too low, the 5 splittings on the surface 0.29 eV (31%) too low and the 3 recombinations 0.28 eV (22%) too high. In rev-vdW-DF2, 29 differences between them of over 0.2 eV (0.87 on average) were 58% off, and 86% had the right sign. So rev-vdW-DF2 missed our pass mark (0.2 eV and 25%, with differences under 50% off and 85% right in sign). RPBE met it. Trends between faces are barely tested. No measured case had a halogen, a precursor or a large ligand, or was on Mo or a silicide.", "In all 26 whole reactions that were checked against tabulated enthalpies (of metal halides, carbonyls and RuO₄), all four methods put the way from the gaseous precursor to the film too far uphill, by a mean 1.6 to 1.9 eV a molecule (47% to 57% of the mean size). Their spread doesn't show this error, and how it's shared among the steps is unknown.", "That check is of clean faces. Among spectators only two values were checked, water's binding among O on Ru and CO's barrier to burning among O on Rh (with 0.44 of a layer, against the measured 0.5), and the mean absolute error was 0.18 eV (20% of the mean size) in rev-vdW-DF2, 0.33 (37%) in r²SCAN+rVV10, 0.18 (21%) in optB88-vdW and 0.27 (30%) in RPBE. These are too few for a pass.", "A lower arrangement may exist. A fragment that is no step's reactant has seldom had such a start.", "Of 161 random states and tops on covered faces, a search twice as long from another seed found one lower by over 0.1 eV for 29 (18%), by 1.12 eV at most, and only a higher one for 25. It found one for 1 of the 2 that had none.", "In 14 random cases with no spin in the narrower cells, VASP's r²SCAN+rVV10 gave the saddles' heights over their two ends within 0.008 eV of this program's on average (1.0% of their mean size), and 0.04 eV at worst."], "outcome": "Its barrier is unknown, which doesn't show that the step is slow. The search with the potential found no path from these reactants to these products. That may mean that the layer leaves it no room or reacts with it, or only that the search failed.", "notes": ["RhH(PF3)4* is bound differently on the clean face (Rh to 3 Rh; P to 1 Rh (×3); H to 3 Rh), so the two faces' values are of unlike states."], "run_times": ["a search for a fragment's layers with the learned potential PET-MAD (137 atoms): 1,607 s on 16 vCPUs (AMD EPYC).", "anneals by molecular dynamics, and relaxations with a learned potential, and not DFT (112 atoms): 58 s on one shared H100.", "relaxations with a learned potential, and not DFT (112 atoms): 1 s on one shared H100.", "rev-vdW-DF2 relaxation of a slab in our DFT code, 4 runs (112 atoms): 64 to 84 s each on 16 vCPUs (AMD EPYC).", "rev-vdW-DF2 single point on a slab in our DFT code, with a search for lower electronic states (112 atoms): 458 s on 16 vCPUs (AMD EPYC).", "a search for a fragment's poses with the learned potential PET-MAD (118 atoms): 1,886 s on 16 vCPUs (AMD EPYC).", "a search for a step's saddles with the learned potential PET-MAD, 2 runs (119 to 131 atoms): 2,392 to 3,532 s each on 16 vCPUs (AMD EPYC, Intel Xeon).", "a search for a fragment's poses among spectators with the learned potential PET-MAD (130 atoms): 1,847 s on 16 vCPUs (Intel Xeon)."]}